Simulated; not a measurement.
{"material": "amorphous Si₅₉Ca₄₁ oxide", "family": "silicate glasses and oxynitrides", "design": {"base": "Si", "second": "Ca", "second_percent": 41, "third": null, "third_percent": 0, "fourth": null, "fourth_percent": 0, "nitrogen": 0}, "nominal_atomic_percent": {"Ca": 15.83, "O": 61.39, "Si": 22.78}, "method": "One cell of this glass, which learned potentials quenched from the melt and DFT then relaxed. One cell's values scatter about the glass's. Springs kept the hot anions from pairing. So fast a quench leaves more disorder than a real glass has, and the composition may really crystallise or unmix. VASP then calculated the cells in r²SCAN+rVV10 at one k-point, without spin. A cell counts as relaxed if no force is over 0.15 eV/Å. A learned potential proposes how the ions follow a strain or a field, and directions in which it slides are pinned. That can leave one cell's modulus a fifth too high. The moduli are Voigt's averages, an upper bound. Neighbours are counted within 1.32 times the cation's usual distance to its three nearest anions, and their means are over the cations. The mean bond length averages each kind of bond's median. The formation energy is from the elements' crystals and molecules, whose runs had their own cutoff and k-meshes, with no correction. The electrons' responses are plain r²SCAN's. The spectrum is of independent electrons on a finer mesh, with the empty bands raised by HSE06's shift. Tauc's line is fitted where α is 30,000 to 200,000 per cm, and no gap is given where it ends well below the cells' lowest transitions. The index is at 633 nm, from ε∞ in a finite field, with that spectrum's dispersion.", "check_against_measurements": {"summary": "Against measurements on dense films and bulk glasses of oxides and oxynitrides, this method's mean error, and its root-mean-square error in a change, were: density 1% low and 5% (45 cases); Young's modulus 18% low and 21% (29 cases); index 1% high and 3% (34 cases); dielectric constant κ 3% low and 37% (76 cases); Tauc gap 13% low and 23% (31 cases, and 1 with no value). Over amorphous materials of all sorts, they were 1% high and 2% for 50 bond lengths, and 1% high and 13% for 53 coordination numbers. No formation energy or thermal conductivity was compared.", "properties": {"density": {"bar": "met", "least_change_taken_as_resolved": "12%"}, "Young's modulus": {"bar": "missed, with an error in a change of 21% (23% among films), against a bar of 11% and 64% for predicting no change", "least_change_taken_as_resolved": "26%"}, "refractive index": {"bar": "missed, with an error in a change of 4.1% among films, against a bar of 3.5% and 19% for predicting no change", "least_change_taken_as_resolved": "7%"}, "dielectric constant κ": {"bar": "missed, with an error in a change of 37% (45% among films), against a bar of 15% and 90% for predicting no change", "least_change_taken_as_resolved": "57%"}, "Tauc gap": {"bar": "missed, with an error in a change of 23%, against a bar of 9% and 39% for predicting no change", "least_change_taken_as_resolved": "26%"}, "mean bond length": {"bar": "missed, with an error in a change of 2.7% among films, against a bar of 2% and 22% for predicting no change", "least_change_taken_as_resolved": "4%"}, "mean coordination number": {"bar": "missed, with an error in a change of 13% (15% among films), against a bar of 10% and 69% for predicting no change", "least_change_taken_as_resolved": "17%"}}}, "atoms_in_the_cell": {"Ca": 16, "O": 62, "Si": 23}, "density_g_per_cm3": 2.704, "youngs_modulus_gpa": 67.02, "mean_coordination": 4.744, "mean_bond_length_angstrom": 1.995, "formation_energy_ev_per_atom": -3.168, "static_dielectric_constant": 7.197, "refractive_index": 1.606, "tauc_gap_ev": 6.516, "bulk_modulus_gpa": 49.696, "shear_modulus_gpa": 26.278, "electronic_dielectric_constant": 2.541, "hse06_gap_between_levels_at_gamma_ev": 5.845, "failures": [], "structure_from_the_learned_potential": {"cubic_cell_side_angstrom": 11.232, "positions_angstrom": {"Ca": [[10.435, 0.621, 9.74], [2.38, 6.249, 7.27], [10.128, 10.124, 6.18], [4.732, 8.948, 5.796], [3.046, 1.409, 5.225], [9.878, 5.573, 2.082], [5.116, 7.265, 2.41], [9.164, 6.759, 9.562], [0.766, 3.89, 10.363], [7.512, 9.496, 7.902], [1.818, 7.605, 3.616], [6.706, 4.76, 0.024], [4.266, 3.809, 8.43], [10.674, 2.375, 4.635], [6.515, 5.913, 5.981], [5.856, 2.905, 5.494]], "O": [[4.125, 6.309, 9.226], [3.641, 6.061, 3.57], [3.809, 1.167, 10.336], [1.379, 9.839, 7.372], [2.51, 0.329, 2.866], [9.499, 8.043, 7.508], [0.609, 9.516, 4.862], [8.795, 2.795, 7.703], [0.27, 2.32, 8.727], [9.777, 1.389, 0.398], [8.155, 8.869, 9.906], [11.216, 6.076, 10.356], [9.415, 1.044, 5.703], [1.534, 0.753, 0.402], [3.687, 8.687, 8.302], [5.594, 8.303, 10.153], [3.117, 10.49, 5.471], [9.455, 9.569, 1.14], [11.029, 6.452, 6.083], [6.084, 0.816, 9.157], [11.086, 3.898, 6.445], [6.519, 4.162, 7.45], [4.261, 5.358, 6.118], [2.891, 4.47, 10.492], [11.088, 7.563, 2.238], [5.923, 7.561, 7.579], [6.985, 1.251, 6.699], [8.228, 4.645, 9.558], [8.752, 5.518, 7.234], [1.83, 5.243, 5.166], [9.033, 0.1, 8.04], [10.805, 3.756, 1.09], [4.793, 5.98, 0.581], [8.314, 8.664, 3.171], [5.078, 0.075, 2.879], [0.165, 1.527, 2.522], [5.52, 3.153, 10.227], [2.196, 10.337, 9.776], [7.653, 11.159, 2.365], [6.544, 2.254, 2.943], [6.798, 9.083, 1.071], [8.597, 7.022, 5.17], [0.596, 10.1, 1.991], [7.633, 6.806, 0.079], [1.192, 1.829, 6.209], [7.74, 4.581, 1.983], [7.95, 9.537, 5.642], [3.604, 10.405, 0.813], [10.75, 4.716, 3.986], [2.051, 3.995, 7.813], [3.664, 8.998, 3.01], [5.523, 10.423, 7.236], [4.526, 1.78, 7.084], [1.406, 7.825, 8.986], [6.223, 7.754, 4.475], [3.791, 3.418, 4.448], [2.546, 8.006, 5.81], [6.033, 1.066, 0.591], [2.403, 6.989, 0.019], [9.138, 2.581, 2.836], [7.505, 4.023, 4.568], [0.234, 8.618, 11.098]], "Si": [[7.729, 3.439, 3.096], [5.408, 1.596, 10.415], [3.562, 5.861, 10.823], [9.489, 6.797, 6.524], [2.191, 9.219, 8.622], [4.921, 7.709, 8.813], [5.658, 0.725, 7.566], [7.725, 8.338, 4.641], [7.075, 8.25, 10.893], [8.594, 1.314, 7.043], [0.908, 2.927, 7.363], [0.223, 5.048, 5.352], [6.332, 0.846, 2.158], [3.459, 4.964, 4.736], [0.988, 7.302, 10.503], [8.027, 4.191, 8.047], [10.201, 2.351, 1.567], [2.841, 0.046, 10.924], [1.898, 9.511, 5.798], [10.918, 8.899, 1.385], [3.727, 10.484, 2.45], [1.144, 0.374, 1.961], [8.06, 9.662, 1.937]]}}, "structure_relaxed_by_dft": {"cubic_cell_side_angstrom": 11.186, "positions_angstrom": {"Ca": [[10.331, 0.568, 9.717], [2.357, 6.204, 7.235], [10.096, 10.102, 6.143], [4.726, 8.906, 5.751], [3.037, 1.391, 5.187], [9.823, 5.568, 2.071], [5.128, 7.21, 2.412], [9.133, 6.754, 9.54], [0.757, 3.825, 10.314], [7.485, 9.451, 7.869], [1.814, 7.553, 3.569], [6.687, 4.752, 0.041], [4.236, 3.782, 8.421], [10.637, 2.359, 4.596], [6.499, 5.885, 5.977], [5.805, 2.917, 5.5]], "O": [[4.1, 6.291, 9.186], [3.627, 6.022, 3.537], [3.818, 1.156, 10.263], [1.365, 9.815, 7.315], [2.496, 0.335, 2.864], [9.472, 8.025, 7.493], [0.601, 9.466, 4.805], [8.76, 2.781, 7.7], [0.257, 2.244, 8.691], [9.651, 1.405, 0.381], [8.135, 8.874, 9.877], [11.183, 6.011, 10.262], [9.373, 1.051, 5.666], [1.54, 0.798, 0.392], [3.683, 8.674, 8.254], [5.573, 8.296, 10.114], [3.116, 10.434, 5.425], [9.431, 9.588, 1.136], [11.018, 6.411, 6.099], [6.106, 0.808, 9.129], [11.026, 3.85, 6.417], [6.486, 4.147, 7.457], [4.256, 5.31, 6.089], [2.865, 4.449, 10.452], [11.04, 7.528, 2.198], [5.926, 7.526, 7.557], [6.944, 1.261, 6.661], [8.211, 4.644, 9.554], [8.719, 5.498, 7.221], [1.83, 5.185, 5.143], [8.983, 0.088, 7.992], [10.753, 3.743, 1.088], [4.779, 5.96, 0.576], [8.297, 8.614, 3.137], [5.054, 0.081, 2.895], [0.116, 1.491, 2.493], [5.516, 3.148, 10.199], [2.165, 10.292, 9.738], [7.639, 11.143, 2.426], [6.492, 2.279, 2.956], [6.765, 9.113, 1.072], [8.602, 6.989, 5.148], [0.65, 10.038, 1.921], [7.607, 6.817, 0.117], [1.176, 1.784, 6.16], [7.681, 4.616, 2.019], [7.922, 9.498, 5.612], [3.589, 10.373, 0.811], [10.688, 4.706, 3.969], [2.03, 3.943, 7.784], [3.664, 8.942, 2.999], [5.503, 10.37, 7.207], [4.488, 1.766, 7.082], [1.407, 7.785, 8.913], [6.216, 7.697, 4.455], [3.788, 3.378, 4.412], [2.531, 7.954, 5.779], [6.025, 1.055, 0.611], [2.381, 6.975, 0.017], [9.078, 2.597, 2.833], [7.465, 4.031, 4.602], [0.173, 8.557, 10.994]], "Si": [[7.678, 3.459, 3.12], [5.416, 1.586, 10.384], [3.54, 5.842, 10.78], [9.474, 6.77, 6.516], [2.179, 9.191, 8.564], [4.902, 7.688, 8.777], [5.637, 0.718, 7.546], [7.717, 8.291, 4.611], [7.048, 8.259, 10.864], [8.552, 1.317, 7.009], [0.89, 2.869, 7.332], [0.224, 5.01, 5.336], [6.308, 0.86, 2.185], [3.451, 4.923, 4.702], [0.976, 7.256, 10.422], [7.998, 4.18, 8.045], [10.121, 2.345, 1.553], [2.832, 0.056, 10.866], [1.889, 9.463, 5.748], [10.874, 8.864, 1.344], [3.713, 10.436, 2.449], [1.144, 0.378, 1.94], [8.04, 9.659, 1.942]]}}, "run_times": ["melt and quench on the learned potential PET-MAD-S 1.6 (with VASP's single points, to correct its pressure), 6 runs (101 atoms): 5,665 to 7,943 s each on 4 vCPUs (AMD EPYC).", "r²SCAN+rVV10 relaxation in VASP, 6 runs (101 atoms): 325 to 562 s each on 16 vCPUs (AMD EPYC, Intel Xeon).", "r²SCAN response to a field in VASP, 4 runs (101 atoms): 1,352 to 2,038 s each on 16 vCPUs (AMD EPYC, Intel Xeon).", "r²SCAN response to a field in VASP (again, by damped steps, as the Born charges had missed their sum rule) (101 atoms): 3,876 s on 16 vCPUs (AMD EPYC).", "r²SCAN+rVV10 force constants in VASP, 4 runs (101 atoms): 446 to 1,249 s each on 16 vCPUs (AMD EPYC, Intel Xeon).", "r²SCAN+rVV10 elastic constants in VASP, 5 runs (101 atoms): 855 to 1,158 s each on 16 vCPUs (AMD EPYC, Intel Xeon).", "HSE06 levels in VASP, 4 runs (101 atoms): 156 to 573 s each on 16 vCPUs (AMD EPYC, Intel Xeon).", "r²SCAN optical spectrum in VASP, 4 runs (101 atoms): 409 to 1,372 s each on 16 vCPUs (AMD EPYC, Intel Xeon).", "r²SCAN+rVV10 elastic constants in VASP, with no result: 710 s on 16 vCPUs (Intel Xeon)."]}